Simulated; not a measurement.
{"formula": "Sr2Hf7O16", "space_group": "R-3", "property": "Bader charges", "method": {"name": "r²SCAN, with Bader's analysis of the density", "program": "our DFT code", "known_error": "In our tests on over 100 crystals, our DFT code's and VASP's mean charges of an element differed by 0.01 e in the median, and by about 0.3 e at most, in perchlorates, where our DFT code's match a calculation with all the electrons."}, "notes": ["A Bader charge is not an oxidation state: in a salt it's usually smaller, and in an alloy it also counts how the atoms share the space.", "Our own script averages the atoms' charges, and gives any maximum of the density on a bond between two like atoms of a non-metal or metalloid to those atoms.", "The values leave out spin–orbit coupling.", "The remaining notes are on the crystal's structure and ground state.", "The gap in r²SCAN is typically 20 to 30% too narrow, by our tests."], "structure": {"cell": {"a": 6.376, "c": 26.664}, "sites": [["Sr", "6c", 0, 0, 0.3337], ["Hf", "3a", 0, 0, 0], ["Hf", "18f", 0.0022, 0.3703, 0.8848], ["O", "6c", 0, 0, 0.2362], ["O", "6c", 0, 0, 0.4296], ["O", "18f", 0.0053, 0.2785, 0.9574], ["O", "18f", 0.0129, 0.2864, 0.1367]], "relaxed_in": "r²SCAN", "starting_structure": "a calculated one from the Materials Project"}, "values": {"mean_charges_e": {"Sr": 1.62, "Hf": 2.72, "O": -1.39}, "mean_basin_volumes_Å3": {"Sr": 16.0, "Hf": 9.9, "O": 13.2}}, "ground_state": {"method": "r²SCAN", "program": "our DFT code", "energy_above_hull_meV_per_atom": 4, "magnetic_order": "none"}, "run_times": {"this_property": ["Our DFT code, r²SCAN single point with Bader charges (25 atoms, 196 k-points): 16 s on 16 vCPUs (AMD EPYC)."]}}